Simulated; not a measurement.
{"formula": "La3Cu3Sb4", "space_group": "I-43d", "property": "point defect", "of": {"defect": "interstitial Sb"}, "method": {"name": "HSE06 supercell at one k-point, with the atoms held where r²SCAN left them after a search in PBEsol, and corrected for its size", "program": "VASP 6.6.1, with our DFT code for the band gap and the permittivities, our DFT code for the step to the valence-band top, and pydefect 0.10.1 for the correction", "known_error": "This sort of defect wasn't checked systematically, but donors' levels deeper than 0.1 eV were 0.3 eV from measured ones on average, and anion vacancies' 0.5 eV. Any check of this hybrid's levels against measurement, here or in the notes, used r²SCAN's step from the supercell's highest filled level to the valence-band top. None was repeated with the hybrid's own step, which is used here. That step is calculated in our DFT code, and is taken to be the same in VASP."}, "notes": ["Charges from +3 to −3 were calculated, in a supercell of 60 atoms whose images lie 9.9 Å apart. There, at one mean-value k-point, away from Γ, VASP relaxed 22 defect structures with PBEsol, and then, with r²SCAN, the best at each charge that the defect held. A relaxation stops, often at its first step in the second functional, once it is predicted to gain under 4 meV more in the first or 8 meV in the second, and that gain is counted. One that runs out of steps may have up to 50 meV left. The size correction (after Kumagai and Oba) uses a static permittivity of 25, from our DFT code's perturbation theory with r²SCAN. That functional gives this crystal a direct gap of only 0.43 eV, so the permittivity is a rough one, from a coarse k-mesh that avoids the points of high symmetry.", "Only its likeliest places were calculated, so a lower one may have been missed. Only the nearest neighbours are listed, so longer bonds may be left out.", "A shallow level's depth isn't the hybrid's own, since the model takes its mass and permittivity from the study in r²SCAN."], "caution": "The crystal's structure or ground state is in some doubt; see the notes after the results.", "values": {"host_band_gap_eV": 0.54, "stable_charges": [3, 1, 0], "further_charges_may_be_stable": true, "transition_levels": [{"charges": "+3/+1", "above_valence_band_eV": 0.03, "below_conduction_band_eV": 0.5}, {"charges": "+1/0", "above_valence_band_eV": 0.54, "below_conduction_band_eV": 0.0, "kind": "shallow donor"}]}, "structure": {"cell": {"a": 9.888}, "sites": [["La", "12a", 0.375, 0, 0.25], ["Cu", "12b", 0.875, 0, 0.25], ["Sb", "16c", 0.0779, 0.0779, 0.0779]], "relaxed_in": "r²SCAN", "starting_structure": "a calculated one from the Materials Project"}, "ground_state": {"method": "r²SCAN", "program": "our DFT code", "energy_above_hull_meV_per_atom": 0, "magnetic_order": "none"}, "notes_on_the_results": {"notes": ["VASP then ran HSE06 on four of the defect's structures and on the perfect cell, with the atoms held. Those are the states that were stable in r²SCAN or might become so, and the hybrid hasn't tested any other charge. The valence-band top is the perfect cell's highest level, moved by HSE06's own step from its k-point to the true top, and the gap of 0.5 eV is HSE06's by our DFT code. These values leave out spin–orbit coupling, which narrows the ground state's gap by 0.10 eV. The step from the perfect cell's highest filled level to the valence-band top is 0.20 eV, by two HSE06 runs in our DFT code on r²SCAN's structures: the perfect supercell at its one k-point, and the crystal's own cell on a k-mesh. Having only one k-point shifts that level, usually downwards through the exact exchange, and counting the step from it cancels that error.", "As the Fermi level rises through the gap, the defect's charge goes from +3 to +1, then 0. (+3/+1) lies 0.03 eV above the valence-band top and 0.50 eV below the conduction-band bottom. It takes more than one electron at once, and there the charge +2 lies at most 0.03 eV higher (which is what a free hole adds to the charge of +1), so the size of any negative U isn't known. (+1/0) is shallow: no deeper state of its electron was found, and a hydrogen-like model with a calculated band mass of 0.29 free-electron masses binds it by under 0.01 eV. No negative state was found to be stable in the gap (though the crossing (+1/−1) lies only 0.06 eV inside the conduction band).", "Counting from the valence-band top, the study from r²SCAN's energies, in the same gap, has (+1/0) shallow, under 0.01 eV from the conduction-band bottom by a hydrogen-like model.", "At a charge of +1, it has 2 Sb at 2.86 to 2.96 Å, 3 La at 3.04 to 3.09 Å and 6 Cu at 3.28 to 3.45 Å, and one Sb atom has moved 1.4 Å away from it. At a charge of +3, it has 3 Sb at 2.86 to 3.03 Å, 4 Cu at 2.90 to 3.49 Å and 2 La at 2.94 to 3.06 Å, and one Sb atom has moved 1.3 Å away from it.", "Much of the conduction-band bottom lies on La, whose 4f levels r²SCAN misplaces, so the defect's levels are less sure than usual. That near the valence-band top, and at so high a charge, (+3/+1) may not lie in the gap at all, given the error of the correction for the cell's size. The search stops at a charge of +3, though the defect has more electrons to lose. So a level may be missing where the Fermi level is low.", "The remaining notes are on the crystal's structure and ground state.", "The ground state's band edges weren't searched for again with spin–orbit coupling, so its gap with that may be too wide.", "In r²SCAN, a gap as narrow as this crystal's is often half the real one, or less."]}, "run_times": {"this_property": ["Our DFT code, r²SCAN single point (20 atoms, 3×3×3 k-mesh): 12 s on 4 vCPUs (Intel Xeon 6975P-C).", "Our DFT code, HSE06 single point with band energies (20 atoms, 32 k-points, bands at 1 k-point): 5.2 min on 16 vCPUs (Intel Xeon).", "Our DFT code, r²SCAN single point with band energies (20 atoms, 4×4×4 k-mesh, bands at 4 k-points): 39 s on 4 vCPUs (Intel Xeon).", "Our DFT code, r²SCAN DFPT permittivity and Born charges with their ground state (20 atoms, 3×3×3 k-mesh): 15 min on 16 vCPUs (Intel Xeon).", "Our DFT code, r²SCAN DFPT Γ-point phonons with their ground state (20 atoms, 3×3×3 k-mesh): 24 min on 16 vCPUs (AMD EPYC).", "pydefect, finite-size charge corrections, 29 runs: 2 to 3 s each on 4 vCPUs (AMD EPYC), summing to 71 s.", "Our DFT code, HSE06 single point of the perfect supercell for the step to the valence-band top (60 atoms, 1 k-point): 50 s on 16 vCPUs (Intel Xeon).", "Our DFT code, HSE06 single point with band edges for the step to the valence-band top (20 atoms, 64 k-points): 2.1 min on 16 vCPUs (Intel Xeon).", "Its runs, timed or not, include those on the perfect crystal, and the semilocal search for the defect's structures."]}}